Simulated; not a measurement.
{"formula": "Hg2(HF2)F4", "space_group": "C2/m", "property": "electric field gradients and quadrupole couplings", "method": {"name": "r²SCAN", "program": "dft", "known_error": "These runs use's own PAW data, which differ from the ground state's."}, "notes": ["The gradients are for atoms at rest. Vzz is the tensor's principal value of largest size. A coupling is the size of eQVzz/h, for the isotope's tabulated quadrupole moment Q (Stone, IAEA, INDC(NDS)-0833, 2021). A site's number counts its element's sites in the structure's order.", "Spin–orbit coupling is left out, which can move the gradients at and beside Hg. In our tests it moved some heavy elements' by next to nothing, and Bi's in Bi₂Se₃ by over half.", "We haven't compared a gradient at Hg with measurement, so the known error doesn't cover it.", "Our tests had no ²H."], "caution": "Some of these results are doubtful; see the notes after them.", "values": {"sites": {"Hg": {"Vzz_1e21_V_per_m2": 13.4, "asymmetry": 0.96, "Vzz_axis": "at 70° to its shortest bond (to F)", "isotope": "201Hg", "quadrupole_coupling_size_MHz": 125, "highest_NQR_line_MHz": 71.5}, "H": {"Vzz_1e21_V_per_m2": 0.75, "asymmetry": 0.15, "isotope": "2H", "quadrupole_coupling_size_MHz": 0.052, "highest_NQR_line_MHz": 0.041}, "F1": {"Vzz_1e21_V_per_m2": 24.6, "asymmetry": 0.03}, "F2": {"Vzz_1e21_V_per_m2": 9.79, "asymmetry": 0.6}, "F3": {"Vzz_1e21_V_per_m2": 17.6, "asymmetry": 0.58}}}, "structure": {"cell": {"a": 8.526, "b": 7.259, "c": 5.261, "beta": 115.32}, "sites": [["Hg", "4e", 0.25, 0.25, 0], ["H", "2c", 0, 0, 0.5], ["F", "4g", 0, 0.2421, 0], ["F", "4i", 0.143, 0, 0.6516], ["F", "4i", 0.3217, 0, 0.2342]], "relaxed_in": "r²SCAN", "starting_structure": "a calculated one from the Alexandria database"}, "ground_state": {"method": "r²SCAN", "program": "dft", "energy_above_hull_meV_per_atom": 61, "magnetic_order": "none"}, "notes_on_the_results": {"notes": ["At H, F1, F2 and F3, a coarser mesh of k-points may change the gradient by up to a quarter, or by 0.04 × 10²¹ V/m² where it is small.", "Where the asymmetry is near 1, Vzz's sign and axis say little.", "The remaining notes are on the crystal's structure and ground state.", "By the formula's charges, there are holes on its Hg or its anions, which r²SCAN may spread too far. So the real crystal may have moments or a gap, as most other salts with such holes do in our calculations."]}, "run_times": {"this_property": ["r²SCAN single point with electric field gradients (9 atoms, 2,873 k-points): 67 s on 16 vCPUs (Intel Xeon).", "r²SCAN single point with electric field gradients on a coarser k-mesh as a check (9 atoms, 1,300 k-points): 66 s on 4 vCPUs (Intel Xeon).", "Together these used 22 vCPU-minutes."]}}